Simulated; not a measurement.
{"material": "VPt on Ge(001)", "family": "metallic compounds on silicon and germanium", "design": {"semiconductor": "Ge", "face": "(001)", "contact": "VPt"}, "name": "VPt on Ge(001)", "semiconductor": "Ge", "semiconductor_face": "(001)", "contact": "VPt", "contact_structure": "relaxed from COD 1538690", "contact_space_group": "P4/mmm", "spin": "none, so any magnetic order is left out", "terminating_element": null, "segregated_element": null, "method": "Periodic cells of alternating semiconductor and contact, each with two interfaces and its own orientation of the contact, which takes the strain. The learned potential PET-MAD chose each cell's endings and arrangement. Our DFT code then relaxed all but the semiconductor's middle in r²SCAN (PAW, 480 eV). A barrier joins r²SCAN's Fermi level to the bulk's HSE06 band edges through the electrostatic potential in that middle, with spin–orbit coupling in the valence edge. It and the interface energy are means of the cell's two interfaces. The interface energy is against the bulk semiconductor and the strained contact, whose strain energy is the learned potential's, at the chemical potentials given, which are in the middle of any range that is left free, and against the pure element for any added atoms. That with no reservoir has each cell at the potentials that favour it least, of those that the two crystals allow. A relaxation has settled once its forces are under 0.12 eV/Å and the next step promises under 0.03 eV, or once they are under 0.35 eV/Å and two steps have gained under 0.03 eV.", "check_against_measurements": {"summary": "This method failed its comparison with measurements on such contacts. Against published barriers of 12 compound contacts on Si and Ge, half of them sputtered nitrides and most with one reading, it was 0.30 eV off (root mean square). The difference between two contacts was 0.36 eV off, which is worse than the 0.26 eV of predicting none, and had the right sign in only 7 of 18 pairs that differ by 0.2 eV or more. Three of the nitrides, including the worst miss, had an amorphous layer at the interface, which the calculation lacks, but it fails without them too. SiGe and interface energies are unchecked. So these values are this method's, and aren't known to be a real contact's.", "properties": {}}, "known_limit": "In the comparison with measurements, six of the seven contacts on Ge whose electron barriers were calculated under 0.35 eV measure 0.49 to 0.60 eV. So a low calculated electron barrier on Ge, or a high one for holes, is probably not a real contact's.", "notes": ["every interface is clean and at 0 K; the search lets the outer 3 to 4 Å of each crystal mix, which for a reactive metal can take up most or all of the contact, as that may be only 11 Å thick", "the search is short and can miss the lowest arrangement, and the barriers have no image lowering or band bending", "the k-mesh is shifted to leave out the zone's centre, so states at a band's very edge aren't sampled; a negative barrier means that the Fermi level lies in the band, and its size is rough", "VASP supplied the band edges' small steps from the k-mesh to the true extrema, and the spin–orbit shift"], "caution": "Some of these results are doubtful; see the notes after them.", "electron_barrier_eV": 0.63, "hole_barrier_eV": 0.02, "hse06_band_gap_eV": 0.65, "interface_energy_J_per_m2": 0.75, "interface_energy_with_no_reservoir_J_per_m2": 1.24, "values_are": "means over the cells", "cells_without_a_result": 0, "barrier_standard_error_eV": 0.1, "barrier_standard_error_is": "from the 0.14 eV by which such a contact's cells usually scatter", "chemical_potentials_against_the_elements_eV": {"Ge": 0.0, "V": -0.62, "Pt": -0.62}, "cells": [{"contact_face": "(100)", "contact_strains_percent": [3.3, -0.4], "area_angstrom2": 64.4, "formula": "Ge62Pt36V30", "electron_barrier_eV": 0.65, "hole_barrier_eV": 0.0, "interface_energy_J_per_m2": 0.71, "rough_electron_barriers_at_the_semiconductors_upper_and_lower_faces_from_the_field_in_its_middle_eV": [0.58, 0.72], "k_mesh": [4, 4, 1], "largest_force_eV_per_angstrom": 0.039, "relaxation_settled": true, "thickest_mixed_layer_angstrom": 0.0, "contact_atoms": 66, "contact_atoms_over_3.6_angstrom_from_the_semiconductors": 43, "structure_from_the_learned_potential": {"lattice_angstrom": [[8.027, 0.0, 0.0], [0.0, 8.027, 0.0], [3.999, -3.334, 36.834]], "species": ["Pt", "Pt", "Pt", "Pt", "Pt", "Pt", "V", "V", "V", "V", "V", "V", "Pt", "Pt", "Pt", "Pt", "Pt", "Pt", "Ge", "Ge", "Ge", "Ge", "Ge", "Ge", "Ge", "Ge", "Ge", "Ge", "Ge", "Ge", "Ge", "Ge", "Ge", "Ge", "Ge", "Ge", "Ge", "Ge", "Ge", "Ge", "Ge", "Ge", "Ge", "Ge", "Ge", "Ge", "Ge", "Ge", "Ge", "Ge", "Ge", "Ge", "Ge", "Ge", "Ge", "Ge", "Ge", "Ge", "Ge", "Ge", "Ge", "Ge", "Ge", "Ge", "Ge", "Ge", "Ge", "Ge", "Ge", "Ge", "Ge", "Ge", "Ge", "Ge", "Ge", "Ge", "Ge", "Ge", "Ge", "Ge", "Pt", "Pt", "Pt", "Pt", "Pt", "Pt", "V", "V", "V", "V", "V", "V", "Pt", "Pt", "Pt", "Pt", "Pt", "Pt", "V", "V", "V", "V", "V", "V", "Pt", "Pt", "Pt", "Pt", "Pt", "Pt", "V", "V", "V", "V", "V", "V", "Pt", "Pt", "Pt", "Pt", "Pt", "Pt", "V", "V", "V", "V", "V", "V"], "cartesian_positions_angstrom": [[2.018, 4.655, -13.382], [6.031, 4.655, -13.382], [2.017, 7.33, -13.371], [6.031, 7.33, -13.371], [2.017, 1.979, -13.315], [6.031, 1.979, -13.314], [4.022, 5.99, -12.196], [0.009, 5.989, -12.196], [0.011, 3.31, -12.092], [4.024, 3.31, -12.093], [0.01, 0.65, -12.089], [4.023, 0.65, -12.089], [2.014, 4.654, -10.697], [6.027, 4.653, -10.697], [6.026, 7.331, -10.682], [2.012, 7.331, -10.682], [6.03, 1.98, -10.613], [2.017, 1.98, -10.613], [4.02, 5.985, -9.639], [8.033, 5.985, -9.639], [6.019, 3.457, -8.564], [2.006, 3.457, -8.564], [6.017, 0.521, -8.558], [2.004, 0.521, -8.558], [4.012, 3.93, -7.162], [8.025, 3.93, -7.162], [4.011, 0.094, -7.147], [8.025, 0.094, -7.147], [4.014, 6.022, -5.761], [4.014, 2.016, -5.632], [0.001, 6.022, -5.761], [0.0, 2.016, -5.632], [6.02, 2.007, -4.257], [6.02, 6.02, -4.257], [2.007, 2.007, -4.257], [2.007, 6.02, -4.257], [6.02, 4.013, -2.838], [6.02, 8.027, -2.838], [2.007, 4.013, -2.838], [2.007, 8.027, -2.838], [0.0, 0.0, -1.419], [0.0, 4.013, -1.419], [4.013, 0.0, -1.419], [4.013, 4.013, -1.419], [0.0, 2.007, 0.0], [0.0, 6.02, 0.0], [4.013, 2.007, 0.0], [4.013, 6.02, 0.0], [2.007, 6.02, 1.419], [2.007, 2.007, 1.419], [6.02, 6.02, 1.419], [6.02, 2.007, 1.419], [2.007, 8.027, 2.838], [2.007, 4.013, 2.838], [6.02, 8.027, 2.838], [6.02, 4.013, 2.838], [4.013, 4.013, 4.257], [4.013, 0.0, 4.257], [8.027, 4.013, 4.257], [8.027, 0.0, 4.257], [4.009, 6.06, 5.723], [4.01, 1.965, 5.724], [8.022, 6.01, 5.65], [8.023, 2.016, 5.651], [6.063, 1.938, 7.126], [1.955, 1.936, 7.127], [6.062, 6.082, 7.125], [1.954, 6.081, 7.126], [6.038, 4.01, 8.436], [1.982, 4.009, 8.437], [6.685, 8.022, 8.583], [1.328, 8.02, 8.584], [4.011, 4.006, 9.788], [-0.003, 4.002, 9.837], [5.338, 8.019, 10.721], [2.671, 8.015, 10.722], [4.006, 5.614, 11.629], [4.008, 2.403, 11.631], [8.019, 5.641, 11.661], [-0.005, 2.359, 11.657], [6.008, 6.675, 12.721], [2.009, 1.333, 12.719], [6.009, 1.334, 12.719], [2.005, 6.674, 12.724], [1.924, 4.004, 12.828], [6.102, 4.004, 12.828], [-0.005, 8.017, 14.162], [4.008, 8.016, 14.194], [4.01, 5.317, 14.213], [4.011, 2.686, 14.212], [-0.003, 5.344, 14.258], [-0.003, 2.66, 14.254], [6.012, 6.677, 15.442], [6.013, 1.325, 15.434], [2.006, 1.325, 15.435], [2.007, 6.677, 15.443], [2.015, 4.002, 15.499], [6.005, 4.002, 15.499], [4.01, 5.347, 16.828], [8.023, 5.344, 16.838], [4.01, 8.01, 16.794], [8.023, 8.01, 16.775], [4.01, 2.653, 16.826], [8.023, 2.656, 16.834], [6.016, 4.0, 18.151], [2.005, 4.0, 18.151], [6.018, 6.675, 18.14], [2.003, 6.675, 18.14], [6.018, 1.321, 18.124], [2.002, 1.321, 18.124], [4.01, 5.343, 19.477], [8.023, 5.341, 19.479], [4.01, 8.007, 19.466], [8.023, 8.007, 19.462], [4.01, 2.654, 19.455], [8.023, 2.656, 19.457], [6.017, 3.997, 20.793], [2.004, 3.997, 20.793], [6.017, 6.673, 20.812], [2.003, 6.673, 20.812], [6.017, 1.319, 20.778], [2.003, 1.319, 20.778], [4.01, 5.339, 22.142], [8.023, 5.339, 22.144], [4.01, 8.001, 22.139], [8.023, 8.001, 22.138], [4.01, 2.656, 22.09], [8.023, 2.656, 22.091]]}, "structure_relaxed_in_r2scan": {"lattice_angstrom": [[8.027, 0.0, 0.0], [0.0, 8.027, 0.0], [4.002, -3.334, 36.862]], "species": ["Pt", "Pt", "Pt", "Pt", "Pt", "Pt", "V", "V", "V", "V", "V", "V", "Pt", "Pt", "Pt", "Pt", "Pt", "Pt", "Ge", "Ge", "Ge", "Ge", "Ge", "Ge", "Ge", "Ge", "Ge", "Ge", "Ge", "Ge", "Ge", "Ge", "Ge", "Ge", "Ge", "Ge", "Ge", "Ge", "Ge", "Ge", "Ge", "Ge", "Ge", "Ge", "Ge", "Ge", "Ge", "Ge", "Ge", "Ge", "Ge", "Ge", "Ge", "Ge", "Ge", "Ge", "Ge", "Ge", "Ge", "Ge", "Ge", "Ge", "Ge", "Ge", "Ge", "Ge", "Ge", "Ge", "Ge", "Ge", "Ge", "Ge", "Ge", "Ge", "Ge", "Ge", "Ge", "Ge", "Ge", "Ge", "Pt", "Pt", "Pt", "Pt", "Pt", "Pt", "V", "V", "V", "V", "V", "V", "Pt", "Pt", "Pt", "Pt", "Pt", "Pt", "V", "V", "V", "V", "V", "V", "Pt", "Pt", "Pt", "Pt", "Pt", "Pt", "V", "V", "V", "V", "V", "V", "Pt", "Pt", "Pt", "Pt", "Pt", "Pt", "V", "V", "V", "V", "V", "V"], "cartesian_positions_angstrom": [[2.013, 4.659, -13.425], [6.026, 4.659, -13.425], [2.014, 7.334, -13.413], [6.026, 7.334, -13.413], [2.013, 1.983, -13.302], [6.027, 1.983, -13.302], [4.019, 5.994, -12.262], [0.006, 5.996, -12.264], [0.006, 3.318, -12.098], [4.019, 3.318, -12.101], [0.006, 0.656, -12.087], [4.02, 0.65, -12.087], [2.014, 4.651, -10.763], [6.025, 4.651, -10.763], [6.024, 7.343, -10.751], [2.012, 7.343, -10.751], [6.028, 1.985, -10.562], [2.01, 1.985, -10.562], [4.019, 5.996, -9.705], [8.032, 5.995, -9.71], [6.021, 3.541, -8.582], [2.008, 3.541, -8.582], [6.022, 0.439, -8.578], [2.009, 0.439, -8.578], [4.014, 3.926, -7.153], [8.028, 3.926, -7.153], [4.015, 0.074, -7.147], [8.028, 0.075, -7.147], [4.014, 6.014, -5.746], [4.014, 2.002, -5.63], [0.0, 6.014, -5.747], [0.0, 2.003, -5.63], [6.02, 2.007, -4.257], [6.02, 6.02, -4.257], [2.007, 2.007, -4.257], [2.007, 6.02, -4.257], [6.02, 4.013, -2.838], [6.02, 8.027, -2.838], [2.007, 4.013, -2.838], [2.007, 8.027, -2.838], [0.0, 0.0, -1.419], [0.0, 4.013, -1.419], [4.013, 0.0, -1.419], [4.013, 4.013, -1.419], [0.0, 2.007, 0.0], [0.0, 6.02, 0.0], [4.013, 2.007, 0.0], [4.013, 6.02, 0.0], [2.007, 6.02, 1.419], [2.007, 2.007, 1.419], [6.02, 6.02, 1.419], [6.02, 2.007, 1.419], [2.007, 8.027, 2.838], [2.007, 4.013, 2.838], [6.02, 8.027, 2.838], [6.02, 4.013, 2.838], [4.013, 4.013, 4.257], [4.013, 0.0, 4.257], [8.027, 4.013, 4.257], [8.027, 0.0, 4.257], [4.012, 6.065, 5.725], [4.012, 1.96, 5.727], [8.026, 6.011, 5.642], [8.026, 2.014, 5.644], [6.074, 1.935, 7.116], [1.95, 1.935, 7.116], [6.074, 6.086, 7.113], [1.951, 6.086, 7.113], [6.053, 4.012, 8.418], [1.971, 4.012, 8.418], [6.694, 8.021, 8.579], [1.328, 8.021, 8.578], [4.012, 4.01, 9.751], [-0.001, 4.014, 9.852], [5.347, 8.014, 10.725], [2.67, 8.013, 10.726], [4.005, 5.497, 11.685], [4.007, 2.5, 11.668], [8.018, 5.618, 11.703], [-0.006, 2.396, 11.69], [5.989, 6.693, 12.752], [2.019, 1.319, 12.737], [5.996, 1.319, 12.738], [2.019, 6.693, 12.753], [1.945, 4.007, 12.843], [6.085, 4.006, 12.842], [-0.006, 8.018, 14.157], [4.008, 8.019, 14.261], [4.009, 5.32, 14.249], [4.009, 2.688, 14.23], [-0.004, 5.341, 14.286], [-0.004, 2.666, 14.272], [6.014, 6.679, 15.47], [6.015, 1.328, 15.449], [2.002, 1.328, 15.449], [2.003, 6.68, 15.471], [2.002, 4.004, 15.51], [6.014, 4.004, 15.509], [4.008, 5.34, 16.843], [8.022, 5.345, 16.858], [4.009, 8.018, 16.788], [8.022, 8.018, 16.77], [4.008, 2.664, 16.827], [8.022, 2.66, 16.843], [6.017, 4.004, 18.156], [2.001, 4.004, 18.156], [6.014, 6.678, 18.167], [2.003, 6.678, 18.168], [6.015, 1.324, 18.13], [2.002, 1.324, 18.13], [4.008, 5.347, 19.501], [8.022, 5.345, 19.504], [4.008, 8.01, 19.491], [8.022, 8.012, 19.475], [4.009, 2.657, 19.452], [8.022, 2.658, 19.459], [6.013, 4.004, 20.797], [2.004, 4.004, 20.797], [6.017, 6.678, 20.848], [2.0, 6.678, 20.848], [6.016, 1.32, 20.781], [2.001, 1.32, 20.781], [4.008, 5.32, 22.178], [8.022, 5.32, 22.178], [4.008, 8.025, 22.174], [8.022, 8.027, 22.176], [4.008, 2.665, 22.064], [8.022, 2.668, 22.065]]}}, {"contact_face": "(001)", "contact_strains_percent": [-0.4, -0.4], "area_angstrom2": 64.4, "formula": "Ge60Pt34V27", "electron_barrier_eV": 0.61, "hole_barrier_eV": 0.05, "interface_energy_J_per_m2": 0.78, "k_mesh": [4, 4, 1], "largest_force_eV_per_angstrom": 0.081, "relaxation_settled": true, "thickest_mixed_layer_angstrom": 0.3, "contact_atoms": 61, "contact_atoms_over_3.6_angstrom_from_the_semiconductors": 36, "structure_from_the_learned_potential": {"lattice_angstrom": [[8.027, 0.0, 0.0], [0.0, 8.027, 0.0], [1.414, 3.988, 34.582]], "species": ["V", "V", "V", "V", "V", "V", "V", "V", "V", "Pt", "Ge", "Pt", "Pt", "Pt", "Pt", "Ge", "Pt", "Pt", "Ge", "Ge", "Ge", "Ge", "Ge", "Ge", "Ge", "Ge", "Ge", "Ge", "Ge", "Ge", "Ge", "Ge", "Ge", "Ge", "Ge", "Ge", "Ge", "Ge", "Ge", "Ge", "Ge", "Ge", "Ge", "Ge", "Ge", "Ge", "Ge", "Ge", "Ge", "Ge", "Ge", "Ge", "Ge", "Ge", "Ge", "Ge", "Ge", "Ge", "Ge", "Ge", "Ge", "Ge", "Ge", "Ge", "Ge", "Ge", "Ge", "Ge", "Ge", "Ge", "Ge", "Ge", "Ge", "Ge", "Ge", "Ge", "Pt", "Pt", "Pt", "Pt", "Pt", "Pt", "Pt", "Pt", "Pt", "V", "V", "V", "V", "V", "V", "V", "V", "V", "Pt", "Pt", "Pt", "Pt", "Pt", "Pt", "Pt", "Pt", "Pt", "V", "V", "V", "V", "V", "V", "V", "V", "V", "Pt", "Pt", "Pt", "Pt", "Pt", "Pt", "Pt", "Pt", "Pt"], "cartesian_positions_angstrom": [[3.946, 6.005, -12.756], [6.56, 3.342, -12.779], [6.57, 0.74, -12.775], [1.348, 0.721, -12.762], [6.6, 5.999, -12.764], [1.339, 3.348, -12.754], [1.316, 6.009, -12.74], [3.997, 3.299, -12.68], [3.988, 0.758, -12.665], [7.951, 7.439, -10.966], [7.986, 2.036, -10.904], [7.917, 4.66, -10.939], [5.31, 7.274, -10.845], [2.635, 7.38, -10.856], [2.698, 4.674, -10.818], [5.28, 4.695, -10.711], [5.453, 2.015, -10.598], [2.478, 2.007, -10.527], [1.23, 6.028, -9.216], [5.939, 0.351, -8.679], [5.944, 3.54, -8.548], [2.18, 3.592, -8.544], [2.148, 0.422, -8.541], [8.018, 0.121, -7.241], [8.059, 3.935, -7.231], [4.071, 0.035, -7.078], [4.057, 3.964, -7.028], [4.018, 6.028, -5.691], [4.024, 1.988, -5.616], [-0.008, 6.041, -5.801], [-0.007, 2.021, -5.666], [6.02, 2.007, -4.257], [6.02, 6.02, -4.257], [2.007, 2.007, -4.257], [2.007, 6.02, -4.257], [6.02, 4.013, -2.838], [6.02, 8.027, -2.838], [2.007, 4.013, -2.838], [2.007, 8.027, -2.838], [0.0, 0.0, -1.419], [0.0, 4.013, -1.419], [4.013, 0.0, -1.419], [4.013, 4.013, -1.419], [0.0, 2.007, 0.0], [0.0, 6.02, 0.0], [4.013, 2.007, 0.0], [4.013, 6.02, 0.0], [2.007, 6.02, 1.419], [2.007, 2.007, 1.419], [6.02, 6.02, 1.419], [6.02, 2.007, 1.419], [2.007, 8.027, 2.838], [2.007, 4.013, 2.838], [6.02, 8.027, 2.838], [6.02, 4.013, 2.838], [4.013, 4.013, 4.257], [4.013, 0.0, 4.257], [8.027, 4.013, 4.257], [8.027, 0.0, 4.257], [4.039, 6.019, 5.661], [4.011, 2.006, 5.754], [8.019, 6.019, 5.624], [8.012, 2.006, 5.722], [1.988, 6.016, 6.994], [6.061, 6.017, 7.07], [1.972, 2.003, 7.207], [6.03, 2.002, 7.232], [1.959, 7.899, 8.57], [1.959, 4.134, 8.571], [6.091, 4.088, 8.604], [6.09, 7.943, 8.606], [4.044, 7.478, 9.907], [4.047, 4.552, 9.906], [8.036, 7.521, 10.205], [8.035, 4.506, 10.207], [2.723, 2.001, 10.498], [4.049, 6.014, 11.976], [6.733, 6.012, 12.1], [4.061, 3.349, 12.142], [4.06, 0.651, 12.144], [1.366, 6.012, 12.148], [1.34, 0.657, 12.171], [1.34, 3.34, 12.169], [6.713, 0.666, 12.188], [6.713, 3.33, 12.189], [2.736, 4.691, 14.008], [2.736, 7.334, 14.01], [5.366, 4.715, 14.029], [5.366, 7.31, 14.031], [8.038, 1.999, 14.035], [5.342, 1.999, 14.049], [8.032, 7.329, 14.057], [8.032, 4.696, 14.056], [2.723, 1.999, 14.054], [4.036, 0.659, 15.996], [4.036, 6.011, 15.999], [4.036, 3.338, 15.995], [1.363, 0.66, 15.974], [1.366, 6.011, 15.98], [1.363, 3.337, 15.974], [6.712, 0.661, 15.981], [6.713, 6.011, 15.996], [6.712, 3.336, 15.981], [2.689, 7.354, 17.933], [2.689, 4.659, 17.94], [2.694, 2.004, 17.946], [8.058, 7.355, 17.927], [8.059, 4.657, 17.934], [8.054, 2.003, 17.934], [5.372, 7.357, 17.926], [5.372, 4.654, 17.934], [5.373, 2.003, 17.933], [4.036, 0.652, 19.885], [4.046, 6.012, 19.882], [4.041, 3.336, 19.915], [1.362, 0.657, 19.896], [1.361, 6.011, 19.876], [1.359, 3.333, 19.923], [6.708, 0.655, 19.866], [6.706, 6.009, 19.852], [6.71, 3.34, 19.899]]}, "structure_relaxed_in_r2scan": {"lattice_angstrom": [[8.027, 0.0, 0.0], [0.0, 8.027, 0.0], [1.415, 4.002, 34.499]], "species": ["V", "V", "V", "V", "V", "V", "V", "V", "V", "Pt", "Ge", "Pt", "Pt", "Pt", "Pt", "Ge", "Pt", "Pt", "Ge", "Ge", "Ge", "Ge", "Ge", "Ge", "Ge", "Ge", "Ge", "Ge", "Ge", "Ge", "Ge", "Ge", "Ge", "Ge", "Ge", "Ge", "Ge", "Ge", "Ge", "Ge", "Ge", "Ge", "Ge", "Ge", "Ge", "Ge", "Ge", "Ge", "Ge", "Ge", "Ge", "Ge", "Ge", "Ge", "Ge", "Ge", "Ge", "Ge", "Ge", "Ge", "Ge", "Ge", "Ge", "Ge", "Ge", "Ge", "Ge", "Ge", "Ge", "Ge", "Ge", "Ge", "Ge", "Ge", "Ge", "Ge", "Pt", "Pt", "Pt", "Pt", "Pt", "Pt", "Pt", "Pt", "Pt", "V", "V", "V", "V", "V", "V", "V", "V", "V", "Pt", "Pt", "Pt", "Pt", "Pt", "Pt", "Pt", "Pt", "Pt", "V", "V", "V", "V", "V", "V", "V", "V", "V", "Pt", "Pt", "Pt", "Pt", "Pt", "Pt", "Pt", "Pt", "Pt"], "cartesian_positions_angstrom": [[3.925, 6.024, -12.722], [6.572, 3.328, -12.777], [6.556, 0.72, -12.741], [1.314, 0.693, -12.738], [6.588, 6.019, -12.755], [1.311, 3.343, -12.736], [1.304, 6.044, -12.755], [3.976, 3.299, -12.662], [3.958, 0.749, -12.639], [7.944, 7.402, -10.969], [7.938, 2.029, -10.872], [7.928, 4.671, -10.948], [5.295, 7.29, -10.899], [2.611, 7.382, -10.881], [2.658, 4.675, -10.845], [5.283, 4.713, -10.701], [5.388, 1.997, -10.581], [2.494, 2.018, -10.552], [1.178, 6.036, -9.195], [5.931, 0.315, -8.688], [5.942, 3.535, -8.556], [2.165, 3.593, -8.553], [2.184, 0.411, -8.559], [8.03, 0.12, -7.255], [8.053, 3.925, -7.215], [4.089, 0.037, -7.062], [4.058, 3.972, -7.039], [4.021, 6.029, -5.683], [4.023, 1.999, -5.616], [-0.014, 6.044, -5.8], [-0.005, 2.007, -5.663], [6.02, 2.007, -4.257], [6.02, 6.02, -4.257], [2.007, 2.007, -4.257], [2.007, 6.02, -4.257], [6.02, 4.013, -2.838], [6.02, 8.027, -2.838], [2.007, 4.013, -2.838], [2.007, 8.027, -2.838], [0.0, 0.0, -1.419], [0.0, 4.013, -1.419], [4.013, 0.0, -1.419], [4.013, 4.013, -1.419], [0.0, 2.007, 0.0], [0.0, 6.02, 0.0], [4.013, 2.007, 0.0], [4.013, 6.02, 0.0], [2.007, 6.02, 1.419], [2.007, 2.007, 1.419], [6.02, 6.02, 1.419], [6.02, 2.007, 1.419], [2.007, 8.027, 2.838], [2.007, 4.013, 2.838], [6.02, 8.027, 2.838], [6.02, 4.013, 2.838], [4.013, 4.013, 4.257], [4.013, 0.0, 4.257], [8.027, 4.013, 4.257], [8.027, 0.0, 4.257], [4.07, 6.02, 5.667], [4.007, 2.006, 5.763], [8.021, 6.02, 5.624], [8.017, 2.006, 5.716], [2.008, 6.019, 6.965], [6.086, 6.02, 7.107], [1.959, 2.006, 7.214], [6.046, 2.006, 7.221], [1.962, 7.877, 8.548], [1.964, 4.161, 8.547], [6.118, 4.072, 8.624], [6.116, 7.967, 8.626], [4.053, 7.576, 9.931], [4.055, 4.459, 9.93], [8.067, 7.56, 10.23], [8.069, 4.474, 10.229], [2.712, 2.004, 10.508], [4.021, 6.017, 11.941], [6.711, 6.017, 12.102], [4.046, 3.354, 12.196], [4.045, 0.655, 12.199], [1.334, 6.018, 12.152], [1.327, 0.66, 12.178], [1.326, 3.348, 12.177], [6.702, 0.664, 12.202], [6.702, 3.343, 12.203], [2.688, 4.707, 13.958], [2.689, 7.328, 13.96], [5.373, 4.727, 13.978], [5.373, 7.306, 13.977], [8.028, 2.005, 14.005], [5.355, 2.004, 13.997], [8.017, 7.33, 14.009], [8.018, 4.702, 14.007], [2.687, 2.004, 14.032], [4.023, 0.665, 15.955], [4.022, 6.017, 15.93], [4.023, 3.342, 15.954], [1.348, 0.664, 15.943], [1.349, 6.017, 15.944], [1.348, 3.344, 15.947], [6.698, 0.665, 15.946], [6.696, 6.017, 15.948], [6.698, 3.342, 15.944], [2.684, 7.351, 17.888], [2.685, 4.683, 17.884], [2.679, 2.004, 17.895], [8.036, 7.362, 17.885], [8.032, 4.669, 17.888], [8.039, 2.005, 17.884], [5.355, 7.344, 17.875], [5.361, 4.686, 17.877], [5.362, 2.005, 17.886], [4.022, 0.659, 19.823], [4.031, 6.016, 19.839], [4.026, 3.345, 19.805], [1.348, 0.664, 19.832], [1.349, 6.019, 19.8], [1.346, 3.344, 19.833], [6.693, 0.66, 19.802], [6.686, 6.016, 19.81], [6.693, 3.35, 19.824]]}}], "notes_on_the_results": {"notes": ["at hole barriers under 0.02 eV the Fermi level is inside r²SCAN's own valence band, whose holes may hold the barrier up", "the search could add or remove atoms at the chemical potentials given, as if from a reservoir, and the interface energy includes what that gained; had the two crystals been their only source, with pure elements left over, the same cells would give 1.24 J/m², or less if those elements reacted in turn"]}, "run_times": ["structure search with the learned potential PET-MAD, 4 runs (116 to 139 atoms): 683 to 816 s each on 16 vCPUs (AMD EPYC).", "r²SCAN relaxation in our DFT code, 2 runs (121 to 128 atoms): 293 to 354 s each on 16 vCPUs (AMD EPYC).", "r²SCAN single point in our DFT code (128 atoms): 787 s on 16 vCPUs (AMD EPYC).", "r²SCAN single point in our DFT code (121 atoms): 202 s on 16 vCPUs (AMD EPYC)."]}